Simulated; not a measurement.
{"formula": "CdZnPdF6", "space_group": "P-31c", "property": "refractive index and optical absorption", "method": {"name": "r²SCAN by independent particles, moved to HSE06's gap, without excitons, local fields, phonons or spin–orbit coupling", "program": "dft", "known_error": "We have no test on magnets, and in our tests on 54 other crystals with direct gaps over 1.2 eV, it missed the refractive index measured below the gap by 3% on average."}, "notes": ["In a magnet one shift for all transitions is crude, and those within an ion's own shell, which colour many such crystals, are missing.", "The onsets share the error of HSE06's gap. In our one test on a magnet of a 4d or 5d metal HSE06's gap was about 2 eV wider than the measured one, and in 44 magnetic insulators of 3d metals it missed by 0.7 eV on average.", "Coordinates of k are in the reciprocal axes of the conventional cell.", "The remaining notes are on the crystal's structure and ground state.", "r²SCAN can choose the wrong magnetic order, or give one to a crystal that really has none."], "caution": "The crystal's structure or ground state is in some doubt; see the notes after the results.", "structure": {"cell": {"a": 5.438, "c": 9.419}, "sites": [["Cd", "2b", 0, 0, 0], ["Zn", "2c", "1/3", "2/3", 0.25], ["Pd", "2d", "2/3", "1/3", 0.25], ["F", "12i", 0.0206, 0.3529, 0.1325]], "relaxed_in": "r²SCAN", "starting_structure": "a calculated one from the Alexandria database"}, "values": {"refractive_index_at_long_wavelengths": 1.59, "electronic_permittivity": 2.54, "refractive_index_at_589_nm": 1.61, "refractive_index_at_589_nm_by_polarisation": {"across c": 1.63, "along c": 1.59}, "birefringence_at_long_wavelengths": 0.038, "birefringence_at_589_nm": 0.04, "abbe_number": 46, "onset_of_direct_absorption_at_1_per_μm_eV": 4.2, "onset_above_band_gap_eV": 0.04, "onset_of_direct_absorption_at_10_per_μm_eV": 5.92, "direct_absorption_at_589_nm_per_μm": 0, "efficiency_of_an_ideal_solar_cell_0.5_μm_thick_by_direct_absorption_percent": 0.0}, "ground_state": {"method": "r²SCAN", "program": "dft", "energy_above_hull_meV_per_atom": 36, "magnetic_order": "antiferromagnetic"}, "notes_on_the_results": {"notes": ["Every transition is moved up by 1.78 eV, which makes the least direct gap 4.20 eV, as in HSE06. The band gap in HSE06 is 4.16 eV, and without phonons nothing is absorbed between the two.", "The transition across r²SCAN's least direct gap, at a point near k = (0.19, 0.17, 0.41), is forbidden or nearly so: its Kane energy 2|p|²/m is under 0.01 eV. No transition at that point up to 3.0 eV higher has a mean Kane energy of 1 eV.", "Up to 11 eV, the mean ε₂, smoothed by 0.1 eV, has peaks of 0.51 at 5.9 eV, 2.1 at 6.9 eV and 1.5 at 8.6 eV.", "The remaining notes are on the crystal's structure and ground state.", "Without a U, the gap in r²SCAN of a compound with moments on an open d shell can be several times too narrow."]}, "run_times": {"this_property": ["HSE06 single point with band energies (18 atoms, 48 k-points, bands at 3 k-points, spin-polarised): 2.1 min on 16 vCPUs (Intel Xeon).", "r²SCAN single point with independent-particle optics (18 atoms, 196 k-points, 155 bands, k·p interpolation between the k-points, spin-polarised): 70 s on 16 vCPUs (Intel Xeon).", "r²SCAN single point with independent-particle optics (18 atoms, 196 k-points, 1 k-point for the optics, 36 empty bands, spin-polarised): 55 s on 16 vCPUs (Intel Xeon).", "Together these used 67 vCPU-minutes."]}}